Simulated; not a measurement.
{"formula": "ScNiSb", "space_group": "F-43m", "property": "doping limits", "method": {"name": "r²SCAN supercells of the charged native defects, at one k-point, corrected for their size, and set against HSE06's band edges", "program": "VASP 6.6.1, with our DFT code for the band edges and the permittivity, and pydefect 0.10.1 for the correction", "known_error": "Where two crystals' limits differed by 0.75 eV or more, the one with the lower value had reached the higher measured carrier density in 26 of 26 p-type pairs, mostly against three oxides, and 36 of 47 n-type ones, and in wide gaps the limits can be too hopeful by 0.7 eV or more."}, "notes": ["A limit is the Fermi level at which the first of these native defects costs nothing, and says nothing of whether a dopant dissolves or is shallow."], "caution": "The crystal's structure or ground state is in some doubt; see the notes after the results.", "values": {"host_band_gap_eV": 0.39, "p_type_limit_above_valence_band_eV": -1.27, "n_type_limit_below_conduction_band_eV": -0.84, "growth_for_these_limits": "the best for each doping"}, "structure": {"cell": {"a": 6.077}, "sites": [["Sc", "4a", 0, 0, 0], ["Ni", "4c", 0.25, 0.25, 0.25], ["Sb", "4b", 0.5, 0.5, 0.5]], "relaxed_in": "r²SCAN", "starting_structure": "a calculated one from the Materials Project"}, "ground_state": {"method": "r²SCAN", "program": "our DFT code", "energy_above_hull_meV_per_atom": 0, "magnetic_order": "none"}, "notes_on_the_results": {"notes": ["The limits are from vacancies of Sc, Ni and Sb; interstitial Sc, Ni and Sb; the antisites Sc on Ni, Sc on Sb, Ni on Sc, Ni on Sb, Sb on Sc and Sb on Ni. Net charges are in brackets, with any spin. The elements' usual charges are no guide here, so each is taken with its electrons paired at growing charges of both signs, up to one that is too great for it, and beyond 4 only as far as its ions' full charges lead. One that involves only Sc keeps its usual charge, though. Unpaired electrons are tried where one of those states has a level for them. A listed state needn't be the defect's stable one anywhere in the gap, and at a high charge may include carriers that the host traps beside it. High spins are tried on an added Ni atom, but seldom on those around a defect. A defect that rebuilds its bonds in a way that wasn't calculated may cost less, which would make a limit too hopeful. The supercell has 48 atoms, and its images lie 10.5 Å apart. There, at one mean-value k-point, away from Γ, VASP relaxed 147 defect structures with PBEsol, and then, with r²SCAN, each defect's best at each charge that it held. A relaxation stops, often at its first step in the second functional, once it is predicted to gain under 4 meV more in the first or 8 meV in the second, and that gain is counted. One that runs out of steps may have up to 50 meV left. The size correction (after Kumagai and Oba) uses a static permittivity of 21.", "Aligned by the mean electrostatic potential, HSE06's valence-band top lies 0.04 eV below r²SCAN's, and its conduction-band bottom 0.01 eV above r²SCAN's, whose gap is 0.34 eV with the supercell's settings. These values leave out spin–orbit coupling, which narrows the ground state's gap by 0.03 eV. The chemical potentials are bounded by the crystal's competing phases, calculated in our DFT code with r²SCAN at 0 K. Any lower form of its own formula is ignored.", "p-type limit: −1.27 eV, counted from the valence-band top into the gap, and so inside the band. Only with the Fermi level there would interstitial Ni (2+, spin 1) and Sb on Ni (4+, spin 1/2) cost nothing. This is in the growth that favours p-type doping most, with chemical potentials, counted from the elements at 0 K, of −2.02 eV for Sc, −0.72 eV for Ni and −0.22 eV for Sb, in equilibrium with solid ScSb from the Materials Project.", "In that growth, with the Fermi level at the valence-band top, the formation energies, in the order in which the donors would pin it, are 2.54 eV for interstitial Ni (2+, spin 1), 5.08 eV for Sb on Ni (4+, spin 1/2), 3.88 eV for interstitial Sc (3+), 2.61 eV for Sb on Sc (2+), 4.13 eV for Ni on Sc (3+), 4.76 eV for Sb on Ni (3+), 3.38 eV for Ni on Sc (2+, spin 1/2), 7.56 eV for Sc on Sb (4+), 5.74 eV for interstitial Sb (3+), 2.05 eV for Sb on Sc (+, spin 1/2), 2.11 eV for interstitial Ni (+, spin 1/2), 6.36 eV for Sc on Ni (3+), 6.64 eV for Sc on Sb (3+, spin 1/2), 4.78 eV for Sb on Ni (2+, spin 1/2), 2.94 eV for Ni on Sc (+, spin 1), 6.01 eV for Sc on Ni (2+, spin 1/2), 6.14 eV for Sc on Sb (2+, spin 1), 4.54 eV for Ni on Sb (+), 4.80 eV for Sb on Ni (+), 4.95 eV for the Sb vacancy (+), 5.65 eV for Sc on Sb (+, spin 3/2), 5.82 eV for Sc on Ni (+, spin 1) and 5.87 eV for interstitial Sb (+). Where a defect costs more at a greater charge, by these energies it never takes that charge with the Fermi level in the gap. Interstitial Ni (2+, spin 1) has 4 Sb at 2.68 Å, 4 Sc at 2.71 Å and 6 Ni at 2.99 Å.", "n-type limit: −0.84 eV, counted from the conduction-band bottom into the gap, and so inside the band. Only with the Fermi level there would the Sc vacancy (3−) and Ni on Sb (4−, spin 1/2) cost nothing. This is in the growth that favours n-type doping most, with chemical potentials, counted from the elements at 0 K, of −0.69 eV for Sc, −0.72 eV for Ni and −1.55 eV for Sb, in equilibrium with solid ScSb from the Materials Project.", "In that growth, with the Fermi level at the conduction-band bottom, the formation energies, in the order in which the acceptors would pin it, are 2.52 eV for the Sc vacancy (3−), 3.37 eV for Ni on Sb (4−, spin 1/2), 2.98 eV for Ni on Sb (3−, spin 1), 2.55 eV for Sc on Sb (2−), 3.91 eV for Ni on Sc (3−), 2.72 eV for Ni on Sb (2−, spin 3/2), 2.76 eV for the Sc vacancy (2−, spin 1/2), 3.66 eV for Ni on Sc (2−, spin 1/2), 2.68 eV for Sc on Sb (−, spin 1/2), 2.88 eV for Ni on Sb (−, spin 1), 3.64 eV for the Sb vacancy (−, spin 1), 3.79 eV for Ni on Sc (−, spin 1), 4.72 eV for Sc on Ni (−) and 7.91 eV for interstitial Sb (−). Where a defect costs more at a greater charge, by these energies it never takes that charge with the Fermi level in the gap. Around the Sc vacancy (3−), its 4 nearest Ni (at first 2.63 Å away) move about 0.1 Å outwards, and its 6 nearest Sb (at first 3.04 Å away) move about 0.1 Å inwards.", "The Ni vacancy (2+), the Ni vacancy (+), the Sb vacancy (3+), the Sb vacancy (2+), interstitial Ni (4+), interstitial Ni (3+), Sc on Sb (6+), Sc on Sb (5+), Ni on Sb (3+), Ni on Sb (2+), Sb on Sc (4+) and Sb on Sc (3+) are left out, since each doesn't hold that charge here, and takes electrons from the valence band or from distant atoms. Interstitial Sb (2+), the Ni vacancy (2−), the Ni vacancy (−), the Sb vacancy (3−), the Sb vacancy (2−), interstitial Ni (2−), interstitial Ni (−), interstitial Sb (3−), interstitial Sb (2−), Sc on Ni (3−), Sc on Ni (2−), Sc on Sb (4−), Sc on Sb (3−), Sb on Sc (2−), Sb on Sc (−) and Sb on Ni (−) are left out, since each doesn't hold that charge here, and gives electrons to the conduction band or to distant atoms. A hole or an electron in a wide orbital that is made of a band's own states is taken to move with that band's edge from r²SCAN to HSE06. The formation energies above include that change, which is 0.02 eV for interstitial Sb (+), 0.08 eV for Sc on Sb (2+, spin 1), 0.24 eV for Sc on Sb (4+), 0.12 eV for Sc on Sb (3+, spin 1/2), 0.04 eV for Ni on Sc (+, spin 1), 0.16 eV for Ni on Sc (3+), 0.08 eV for Ni on Sc (2+, spin 1/2), 0.08 eV for Sb on Sc (2+), 0.02 eV for Sb on Ni (+), 0.02 eV for Sb on Ni (3+), 0.02 eV for Sb on Ni (2+, spin 1/2), 0.01 eV for Sb on Ni (4+, spin 1/2), 0.04 eV for the Sc vacancy (2−, spin 1/2), 0.02 eV for the Sb vacancy (−, spin 1), 0.02 eV for Sc on Ni (−), 0.04 eV for Sc on Sb (2−), 0.01 eV for Sc on Sb (−, spin 1/2), 0.01 eV for Ni on Sb (3−, spin 1) and 0.03 eV for Ni on Sb (4−, spin 1/2). Far inside a band, a charge state that wasn't calculated can form first. So may one that the defect doesn't hold at the band's edge. Such a limit can therefore be too hopeful, by up to about 1 eV.", "The remaining notes are on the crystal's structure and ground state.", "Without spin–orbit coupling, a narrow gap in r²SCAN of a compound of Sb, Te, Hg or Tl can be too wide as well as too narrow."]}, "run_times": {"this_property": ["Our DFT code, r²SCAN single point (3 atoms, 6×6×6 k-mesh): 3 s on 4 vCPUs (Intel Xeon Platinum 8488C).", "Our DFT code, HSE06 single point with band energies (3 atoms, 7×7×7 k-mesh, bands at 2 k-points): 16 s on 16 vCPUs (AMD EPYC).", "Our DFT code, r²SCAN single point with band energies (3 atoms, 7×7×7 k-mesh, bands at 4 k-points): 9 s on 4 vCPUs (AMD EPYC).", "Our DFT code, r²SCAN DFPT Γ-point phonons, permittivity and Born charges with their ground state (3 atoms, 7×7×7 k-mesh, further k-points of its own for the field's response): 14 s on 4 vCPUs (AMD EPYC).", "pydefect, finite-size charge corrections, 198 runs: 1 to 4 s each on 4 vCPUs, summing to 7.2 min.", "Its runs, timed or not, include those on the perfect crystal, and any on an element, but not those behind its hull of competing phases."]}}